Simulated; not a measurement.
{"formula": "ZnNi3O7", "space_group": "R-3", "property": "Raman spectrum", "method": {"name": "harmonic modes at Γ, from force constants and Born charges by perturbation theory in r²SCAN+U, and Raman tensors by perturbation theory in r²SCAN, with Placzek's formula for a powder's areas at 532 nm and 300 K, off resonance", "program": "The DFT code, with our own scripts for the modes, their symmetries and their areas", "known_error": "In our tests on 40 insulators, half of 110 measured Raman lines were met within 1.4%, and nine in ten within 7%; the line of largest area was the one that is measured strongest in 8 of 10 crystals (whose spectra we took from memory), and no efficiency was set against a measured one."}, "notes": ["Strongest means of largest area. Widths aren't calculated, and a narrow line may stand taller.", "Only a few kinds of bond are examined in naming a mode's motion, so it may also stretch others.", "The remaining notes are on the crystal's structure and ground state.", "In a compound of low-spin Fe, Co or Ni without moments, the gap in r²SCAN+U can be too wide as well as too narrow."], "caution": "Some of these results are doubtful; see the notes after them.", "values": {"lines_allowed_by_symmetry": 22, "strongest_line_cm-1": 705, "strongest_line_percent_of_area": 33, "strongest_line_efficiency_1e-9_per_cm_per_sr": 4100, "total_efficiency_1e-9_per_cm_per_sr": 12000, "lines": [{"frequency_cm-1": 143, "symmetry": "Eg", "area_percent_of_strongest": 2, "kinetic_energy_and_motion": "Zn 78%"}, {"frequency_cm-1": 156, "symmetry": "Ag", "area_percent_of_strongest": 11, "kinetic_energy_and_motion": "Zn 75%"}, {"frequency_cm-1": 180, "symmetry": "Eg", "area_percent_of_strongest": 6, "kinetic_energy_and_motion": "O 52%, Ni 45%"}, {"frequency_cm-1": 249, "symmetry": "Ag", "area_percent_of_strongest": "<1", "kinetic_energy_and_motion": "Ni 55%, O 28%, Zn 17%"}, {"frequency_cm-1": 279, "symmetry": "Eg", "area_percent_of_strongest": 12, "kinetic_energy_and_motion": "Ni 66%, O 27%"}, {"frequency_cm-1": 297, "symmetry": "Ag", "area_percent_of_strongest": 1, "kinetic_energy_and_motion": "Ni 72%, O 27%"}, {"frequency_cm-1": 370, "symmetry": "Eg", "area_percent_of_strongest": 5, "kinetic_energy_and_motion": "Ni 48%, O 47%"}, {"frequency_cm-1": 403, "symmetry": "Ag", "area_percent_of_strongest": 2, "kinetic_energy_and_motion": "Ni 64%, O 30%"}, {"frequency_cm-1": 416, "symmetry": "Eg", "area_percent_of_strongest": 9, "kinetic_energy_and_motion": "O 49%, Ni 47%"}, {"frequency_cm-1": 419, "symmetry": "Ag", "area_percent_of_strongest": 9, "kinetic_energy_and_motion": "O 85%"}, {"frequency_cm-1": 520, "symmetry": "Eg", "area_percent_of_strongest": 38, "kinetic_energy_and_motion": "O 94%; stretches Ni–O"}, {"frequency_cm-1": 539, "symmetry": "Ag", "area_percent_of_strongest": 11, "kinetic_energy_and_motion": "O 98%; stretches Ni–O"}, {"frequency_cm-1": 549, "symmetry": "Eg", "area_percent_of_strongest": 15, "kinetic_energy_and_motion": "O 85%, Ni 15%; stretches Ni–O"}, {"frequency_cm-1": 555, "symmetry": "Ag", "area_percent_of_strongest": 2, "kinetic_energy_and_motion": "O 79%, Ni 21%; stretches Ni–O"}, {"frequency_cm-1": 576, "symmetry": "Ag", "area_percent_of_strongest": 4, "kinetic_energy_and_motion": "O 90%; stretches Ni–O"}, {"frequency_cm-1": 578, "symmetry": "Eg", "area_percent_of_strongest": 14, "kinetic_energy_and_motion": "O 85%; stretches Ni–O"}, {"frequency_cm-1": 603, "symmetry": "Eg", "area_percent_of_strongest": 4, "kinetic_energy_and_motion": "O 87%; stretches Ni–O"}, {"frequency_cm-1": 613, "symmetry": "Ag", "area_percent_of_strongest": 2, "kinetic_energy_and_motion": "O 75%, Ni 25%; stretches Ni–O"}, {"frequency_cm-1": 636, "symmetry": "Eg", "area_percent_of_strongest": 12, "kinetic_energy_and_motion": "O 74%, Ni 26%; stretches Ni–O"}, {"frequency_cm-1": 645, "symmetry": "Ag", "area_percent_of_strongest": 34, "kinetic_energy_and_motion": "O 90%; stretches Ni–O and Zn–O"}, {"frequency_cm-1": 677, "symmetry": "Eg", "area_percent_of_strongest": 6, "kinetic_energy_and_motion": "O 88%; stretches Ni–O and Zn–O"}, {"frequency_cm-1": 705, "symmetry": "Ag", "area_percent_of_strongest": 100, "kinetic_energy_and_motion": "O 88%; stretches Ni–O and Zn–O"}], "optical_modes_by_where_symmetry_allows_them": {"Raman": "11Ag + 11Eg", "infrared": "10Au + 10Eu"}, "mean_electronic_permittivity": 8.87}, "structure": {"cell": {"a": 7.372, "c": 14.058}, "sites": [["Zn", "6c", 0, 0, 0.1249], ["Ni", "18f", 0.0474, 0.2403, 0.6663], ["O", "6c", 0, 0, 0.2645], ["O", "18f", 0.0453, 0.2378, 0.4007], ["O", "18f", 0.0533, 0.2643, 0.927]], "relaxed_in": "r²SCAN+U (U = 2.4 eV on Ni)", "starting_structure": "a guess, made by putting other elements into another crystal's structure, and relaxing or resizing it with learned potentials"}, "ground_state": {"method": "r²SCAN+U", "program": "dft", "energy_above_hull_meV_per_atom": 118, "magnetic_order": "none"}, "notes_on_the_results": {"notes": ["In the vibration at 705 cm⁻¹, with the largest move of an atom taken as 0.1 Å, the first-order changes of length include −0.02 to +0.09 Å for Ni–O (1.83 to 1.89 Å long, and changing most at 1.83) and −0.10 to 0.00 Å for Zn–O (1.93 to 1.96 Å long, and changing most at 1.93).", "For the three strongest lines, the sites with at least 15% of the kinetic energy are: O3 (84%) in the Ag line at 705 cm⁻¹; O2 (74%) and O1 (16%) in the Eg line at 520 cm⁻¹; O1 (79%) in the Ag line at 645 cm⁻¹. An element's sites are numbered in the structure's order.", "With a least direct gap of only 1.29 eV in r²SCAN, the Raman strengths are rough, and in our test a gap of 1.2 eV gave ZnO the wrong strongest line. They grow fast as a gap narrows, so any error in the gap shows in them, and a laser of 2.33 eV that is near the real gap, or above it, gives other strengths, by resonance.", "A separate calculation of its harmonic spectrum, by frozen waves, found no imaginary mode at its own wavevectors."]}, "run_times": {"this_property": ["r²SCAN+U DFPT Γ-point phonons, permittivity and Born charges with their ground state (22 atoms, 5×5×5 k-mesh, 6×6×6 k-mesh for the field's response in a reduced basis): 28 min on 16 vCPUs (AMD EPYC).", "r²SCAN DFPT Raman tensors and χ⁽²⁾ with their ground state (22 atoms, 4×4×4 k-mesh, further k-points of its own for the field's response): 1.9 min on 16 vCPUs (AMD EPYC).", "r²SCAN single point (22 atoms, 50 k-points): 10 s on 4 vCPUs (Intel Xeon).", "r²SCAN single point (22 atoms, 175 k-points): 9 s on 16 vCPUs (Intel Xeon).", "r²SCAN single point with band energies, 3 runs (22 atoms, 175 k-points): from 7 s (bands at 38 k-points) to 13 s (bands at 82 k-points) on 16 vCPUs, summing to 32 s.", "Together these used 8.2 vCPU-hours."]}}